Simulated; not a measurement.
{"formula": "Y6VO12", "space_group": "R-3", "property": "orbital make-up of the electronic states", "method": {"name": "r²SCAN, with Löwdin's projections of the states", "program": "our DFT code", "known_error": "In our tests on 61 crystals, our DFT code and VASP agreed within 0.05 eV on a centre and 1 point on a share nine times in ten, but another choice of orbitals often changes a share by 10 to 60% of itself, and typically moves a centre by 0.1 eV, or by 0.3 for an early metal's d and 0.7 for a metal's p."}, "notes": ["Our DFT code projects the states on free atoms' orbitals, made orthogonal by Löwdin's method, and our own script averages over energy, so counts and shares are approximate.", "A shell's centre is the mean energy of the middle 80% of its filled states, over all its element's atoms, and its marks are the means around their 10% and 90% points. Its count includes its share of the bonds, so a formally empty shell has one too.", "What a shell has below the lowest energy that is counted, as in the 2s bands of N, O and F, is left out, so its count can be short.", "Energies are from the Fermi level, and states are counted down to −12 eV. A shell may have gaps between its marks, so its centre is a mean and needn't be a level. Weight in a distant band can pull a mark far out, and the centre too.", "Densities of states are of both spins, and are converged to about 5%, except beside narrow peaks and in dips. Those at the Fermi level are averaged over about 0.1 eV, so beside a steep edge they take in its tail.", "The rest of the states lies in shells that aren't named, such as most elements' outer s, or in no orbital, as between the atoms. Most metals' empty p shells aren't projected on, so their neighbours' counts and shares take in part of that weight.", "The d shell of Y is wide enough to take in part of the neighbours' states, so its weight in the filled states and at the Fermi level can be too high.", "The remaining notes are on the crystal's structure and ground state.", "Without a U, r²SCAN can turn an insulating oxide or halide with moments into a metal.", "r²SCAN can give a metal moments that are too large, or that the real one lacks, and can choose the wrong order."], "values": {"filled_shells": {"Y 4d": {"electrons_per_atom": 1.2, "centre_eV": -2.4, "lower_mark_eV": -3.6, "upper_mark_eV": -0.9}, "V 3d": {"electrons_per_atom": 2.8, "centre_eV": -3.47, "lower_mark_eV": -3.9, "upper_mark_eV": -2.1}, "O 2p": {"electrons_per_atom": 4.9, "centre_eV": -1.82, "lower_mark_eV": -3.5, "upper_mark_eV": -0.5}}, "states_at_the_fermi_level_per_eV_per_atom": 0.45, "mean_states_per_eV_per_atom_in_ranges_from_the_fermi_level": {"−1.5 to 0 eV": 0.96, "−0.3 to 0 eV": 0.37, "0 to 0.3 eV": 0.18, "0 to 1.5 eV": 0.036}, "shares_at_the_fermi_level_percent": {"O 2p": 94, "Y 4d": 3, "the rest": 3}, "states_at_the_fermi_level_per_eV_per_atom_of_its_element": {"Y 4d": 0.044, "V 3d": 0.025, "O 2p": 0.67}}, "structure": {"cell": {"a": 9.662, "c": 9.26}, "sites": [["Y", "18f", 0.0521, 0.2626, 0.6509], ["V", "3a", 0, 0, 0], ["O", "18f", 0.0377, 0.2252, 0.4023], ["O", "18f", 0.0424, 0.1847, 0.891]], "relaxed_in": "r²SCAN", "starting_structure": "a calculated one from the Alexandria database"}, "ground_state": {"method": "r²SCAN", "program": "our DFT code", "energy_above_hull_meV_per_atom": 99, "magnetic_order": "ferromagnetic"}, "notes_on_the_results": {"notes": ["Within 1.5 eV of the Fermi level the density of states, per eV and atom and averaged over about 0.1 eV, is highest (1.33) at −0.65 eV. Within 1.5 eV of the Fermi level it is lowest (0.000) at +1.15 eV.", "The remaining notes are on the crystal's structure and ground state.", "The ground state's Fermi level lies about 0.1 eV below a gap of about 2.1 eV, with 1 hole between them for every 19 atoms."]}, "run_times": {"this_property": ["Our DFT code, r²SCAN single point with density of states (19 atoms, 6×6×6 k-mesh, 11×11×11 k-mesh for the density of states, spin-polarised): 69 s on 16 vCPUs (AMD EPYC)."]}}